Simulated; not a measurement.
{"formula": "Nd2US5", "space_group": "Pnma", "property": "refractive index and optical absorption", "method": {"name": "r²SCAN by independent particles, moved to HSE06's gap, without excitons, local fields, phonons or spin–orbit coupling", "program": "our DFT code", "known_error": "In our test on PbTe, whose gap spin–orbit coupling nearly closes, this method falsely made it a solar cell of 28% efficiency."}, "notes": ["Spin–orbit coupling, which is left out, splits a partly filled f shell, and may change the gap and this spectrum markedly.", "The onsets share the error of HSE06's gap. We have no test on such magnets, and in our tests on four magnetic dioxides of actinides HSE06 missed the measured gap by 0.3 eV on average.", "The remaining notes are on the crystal's structure and ground state.", "Nd is calculated as trivalent, with its 4f electrons held in the core, so their moment and levels are left out. Its PAW file is pslibrary's, regenerated with an added f projector that was set by agreement with VASP.", "A partly filled 5f shell has several states in r²SCAN, and a calculation can end in one that is up to 0.1 eV per atom above the lowest, with another gap and another ranking of the magnetic orders.", "The ground state's moments on uranium are the spins alone, without the orbital moments that spin–orbit coupling brings. The real moments on uranium, and their order, may be quite different, or they may vanish.", "r²SCAN puts the filled 5f levels of uranium too high and the empty ones too low, so the real gap may be much wider than r²SCAN's.", "The ground state's band edges weren't searched for again with spin–orbit coupling, so its gap with that may be too wide. The ground state's two gaps alone don't show whether spin–orbit coupling has inverted the bands.", "With spin–orbit coupling a gap in r²SCAN is usually too narrow, unless the bands are inverted, so it needn't be nearer the real one than the gap without.", "The ground state's values with spin–orbit coupling are our DFT code's without it, plus the changes that VASP finds in r²SCAN, since our DFT code can't add it with our PAW files that hold 4f electrons in the core.", "r²SCAN can choose the wrong magnetic order, or give one to a crystal that really has none."], "caution": "Some of these results are doubtful; see the notes after them.", "structure": {"cell": {"a": 11.917, "b": 8.148, "c": 7.543}, "sites": [["Nd", "8d", 0.177, 0, 0.0215], ["U", "4c", 0.0102, 0.25, 0.5726], ["S", "4c", 0.0009, 0.25, 0.9561], ["S", "4c", 0.1856, 0.25, 0.3297], ["S", "4c", 0.2861, 0.25, 0.8026], ["S", "8d", 0.0959, 0.5411, 0.661]], "relaxed_in": "r²SCAN", "starting_structure": "a calculated one from the Materials Project"}, "values": {"refractive_index_at_long_wavelengths": 2.69, "electronic_permittivity": 7.22, "refractive_index_at_589_nm": 2.95, "refractive_index_at_589_nm_by_polarisation": {"along a": 2.88, "along b": 3.0, "along c": 2.95}, "birefringence_at_long_wavelengths": 0.147, "birefringence_at_589_nm": 0.121, "abbe_number": null, "onset_of_direct_absorption_at_1_per_μm_eV": 1.71, "onset_above_band_gap_eV": 0.17, "onset_of_direct_absorption_at_10_per_μm_eV": 3.43, "direct_absorption_at_589_nm_per_μm": 2.0, "efficiency_of_an_ideal_solar_cell_0.5_μm_thick_by_direct_absorption_percent": 26.1}, "ground_state": {"method": "r²SCAN", "program": "our DFT code", "energy_above_hull_meV_per_atom": 0, "magnetic_order_without_4f_moments": "ferromagnetic", "kind_of_order_is_decided_in_this_method": false}, "notes_on_the_results": {"notes": ["Spin–orbit coupling takes much of r²SCAN's gap, so this spectrum, which lacks it, may be far from the real one.", "Every transition is moved up by 1.29 eV, which makes the least direct gap 1.54 eV, as in HSE06. That is also its band gap.", "The transition across r²SCAN's least direct gap, at Γ, is weak: its Kane energy 2|p|²/m is 0.02 eV, as a mean over polarisations (0.00 along a, 0.05 along b and 0.00 along c). The first transition at that point whose mean Kane energy is 1 eV or more lies 1.88 eV higher.", "Some polarisation reaches 1 per μm at 1.58 eV, and at 1.99 eV all of them do, a spread of 0.41 eV. By axis, it is first reached at 1.99 eV along a, 1.58 eV along b and 1.98 eV along c.", "Up to 9 eV, the mean ε₂, smoothed, has peaks of 1.0 at 1.9 eV, 1.5 at 2.5 eV and 10 at 7.0 eV.", "Light of 589 nm lies above the direct gap, so the index there is the real part of a complex one, which we haven't tested and which can change fast with the wavelength. The mean index rises by 0.0614 from 656 to 486 nm, for an Abbe number of 31.9, which doesn't count, since the crystal absorbs at or near those wavelengths.", "Sunlight (AM1.5G) offers 27.7 mA/cm² above the band gap of 1.54 eV, of which a film 500 nm thick on a mirror, with no reflection at its front, absorbs 23.0. With only the radiative loss of a perfect absorber with that gap, a film's efficiency would be 26.1%. That is as uncertain as the absorption near the edge.", "The shift exceeds the gap that it corrects, so the strength of the absorption near the edge is uncertain. Where that absorption is strong, the index is uncertain too, even at long wavelengths. In a magnet one shift for all transitions is crude, and those within an ion's own shell, which colour many such crystals, are missing. With uranium, spin–orbit coupling could lower the edge by anything from almost nothing to about 1.2 eV, depending on which states form it. If p, d or f levels of uranium form a band edge, spin–orbit coupling mixes them, which can brighten a weak or forbidden transition, though not one that parity forbids, and can shrink the spread between polarisations. The 4f electrons of Nd are held in the core, so every transition from or to them is missing, and the real crystal can absorb light below these onsets. r²SCAN misplaces the f levels of uranium, so the transitions from or to them are unreliable.", "The remaining notes are on the crystal's structure and ground state.", "The magnetic order is undecided, since the lowest states are too close to rank with confidence.", "The gap depends on the order: in r²SCAN and on the same k-points, another state, with opposed spins and no net moment, has a gap that is 0.10 eV wider."]}, "run_times": {"this_property": ["Our DFT code, HSE06 single point with band energies, 2 runs (32 atoms, 12 k-points, bands at 6 k-points, spin-polarised): 18 to 19 min each on 32 vCPUs (AMD EPYC).", "Our DFT code, PBEsol+U single point, 2 runs (32 atoms, 4 k-points, spin-polarised): 41 to 97 s each on 4 vCPUs (AMD EPYC).", "Our DFT code, PBEsol+U search for the lowest filling of the orbitals (32 atoms, 4 k-points, spin-polarised, light settings): 66 s on 4 vCPUs (AMD EPYC).", "Our DFT code, r²SCAN single point with independent-particle optics, 2 runs (32 atoms, 72 k-points, spin-polarised): 3.1 min (1 k-point for the optics, 128 empty bands) and 46 min (224 empty bands) on 16 vCPUs (AMD EPYC).", "Together these used 33 vCPU-hours."]}}